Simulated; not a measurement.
{"formula": "C7H9Cl4Hg2NO", "space_group": "P-1", "property": "refractive index and optical absorption", "method": {"name": "r²SCAN+rVV10 by independent particles, moved to HSE06's gap, without excitons, local fields, phonons or spin–orbit coupling", "program": "dft", "known_error": "In our tests on 54 crystals with direct gaps over 1.2 eV, it missed the refractive index measured below the gap by 3% on average, while Abbe numbers were about a quarter too high, and absorption near the edge was often only half the measured."}, "notes": ["Local fields would lower the index and the absorption most for light polarised perpendicular to its chains. If p, d or f levels of Hg form a band edge, spin–orbit coupling mixes them, which can brighten a weak or forbidden transition, though not one that parity forbids, and can shrink the spread between polarisations.", "Coordinates of k are in the reciprocal axes of the conventional cell.", "The remaining notes are on the crystal's structure and ground state.", "The gap in r²SCAN+rVV10 is typically 20 to 30% too narrow, by our tests."], "structure": {"cell": {"a": 7.367, "b": 9.484, "c": 9.542, "alpha": 77.06, "beta": 78.83, "gamma": 87.79}, "sites": [["N", "2i", 0.2197, 0.1885, 0.0246], ["H", "2i", 0.0562, -0.0098, 0.3533], ["H", "2i", 0.0622, 0.1815, 0.2965], ["H", "2i", 0.1721, 0.8368, 0.1847], ["H", "2i", 0.2529, 0.8167, 0.9243], ["H", "2i", 0.2873, 0.2806, 0.8039], ["H", "2i", 0.3044, 0.0455, 0.7283], ["H", "2i", 0.279, 0.0979, 0.4628], ["H", "2i", 0.3885, 0.9812, 0.35], ["H", "2i", 0.5165, 0.7516, 0.6744], ["Hg", "2i", 0.2312, 0.5158, 0.5508], ["Hg", "2i", 0.2564, 0.3931, 0.0773], ["C", "2i", 0.1411, 0.0826, 0.2877], ["C", "2i", 0.1855, 0.0679, 0.1322], ["C", "2i", 0.1982, 0.9327, 0.0971], ["C", "2i", 0.2423, 0.9218, 0.9521], ["C", "2i", 0.2617, 0.1793, 0.8836], ["C", "2i", 0.2723, 0.0479, 0.8433], ["C", "2i", 0.3167, 0.0844, 0.3501], ["O", "2i", 0.4331, 0.2001, 0.2617], ["Cl", "2i", 0.0487, 0.307, 0.5583], ["Cl", "2i", 0.1394, 0.5649, 0.8192], ["Cl", "2i", 0.3667, 0.5805, 0.1622], ["Cl", "2i", 0.465, 0.7026, 0.4661]], "relaxed_in": "r²SCAN+rVV10", "starting_structure": "a measured one from the Crystallography Open Database"}, "values": {"refractive_index_at_long_wavelengths": 1.82, "electronic_permittivity": 3.33, "refractive_index_at_589_nm": 1.87, "refractive_index_at_589_nm_by_polarisation": {"at 18° from a": 1.75, "at 34° from c": 1.89, "at 22° from b": 1.96}, "birefringence_at_long_wavelengths": 0.189, "birefringence_at_589_nm": 0.205, "abbe_number": 26, "onset_of_direct_absorption_at_1_per_μm_eV": 4.26, "onset_above_band_gap_eV": 0.13, "onset_of_direct_absorption_at_10_per_μm_eV": 4.84, "direct_absorption_at_589_nm_per_μm": 0, "efficiency_of_an_ideal_solar_cell_0.5_μm_thick_by_direct_absorption_percent": 0.0}, "ground_state": {"method": "r²SCAN+rVV10", "program": "dft", "energy_above_hull_meV_per_atom": 179, "magnetic_order": "none"}, "notes_on_the_results": {"notes": ["Every transition is moved up by 0.88 eV, which makes the least direct gap 4.20 eV, as in HSE06. The band gap in HSE06 is 4.13 eV, and without phonons nothing is absorbed between the two.", "The transition across r²SCAN+rVV10's least direct gap, at a point near k = (0.02, −0.09, 0.04), is weak: its Kane energy 2|p|²/m is 0.08 eV, as a mean over polarisations. The first transition at that point whose mean Kane energy is 1 eV or more lies 1.74 eV higher.", "Some polarisation reaches 1 per μm at 4.22 eV, and at 4.38 eV all of them do, a spread of 0.16 eV. The first polarisation lies at 35° from c and the last at 11° from b, 72° apart.", "Up to 11 eV, the mean ε₂, smoothed by 0.1 eV, has peaks of 3.6 at 6.6 eV, 3.6 at 7.2 eV and 2.5 at 8.7 eV.", "The onsets share the error of HSE06's gap. In our tests on crystals other than halides to which it gave 4 to 6 eV, HSE06 missed 14 measured band gaps by 0.4 eV on average, nearly always too narrow, and 28 edges of absorption by as much, either way."]}, "run_times": {"this_property": ["HSE06 single point with band energies (48 atoms, 12 k-points, bands at 8 k-points): 34 s on 32 vCPUs (AMD EPYC).", "r²SCAN+rVV10 single point with independent-particle optics (48 atoms, 36 k-points, 255 bands, k·p interpolation between the k-points): 71 s on 16 vCPUs (AMD EPYC).", "r²SCAN+rVV10 single point with independent-particle optics (48 atoms, 36 k-points, 1 k-point for the optics, 74 empty bands): 34 s on 16 vCPUs (AMD EPYC).", "Together these used 46 vCPU-minutes."]}}